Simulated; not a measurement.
{"property": "core-level binding energies and their shifts (XPS)", "molecule": "MoF6", "molecule_name": "molybdenum hexafluoride", "structure_from": "One conformer of a single free molecule, which r²SCAN+rVV10 in our DFT code relaxed from the learned potential OrbMol's. Some such vapours are largely dimers, and some of these compounds may never have been made.", "series": ["Core levels of compounds of Mo, as free molecules, changing the ligands", "Core levels of the compounds MF6, as free molecules, changing the central atom M"], "definition": "A binding energy is the energy that takes one electron out of that atom's core shell, with the other electrons relaxed and the nuclei held, as in the main line of an X-ray photoelectron spectrum (XPS). It counts from the vacuum level. A shift is this line less the other, so that a positive one is a higher binding energy. Its initial-state part is the change in the depth of the shell's Kohn–Sham level without a hole, and its final-state part is the rest, which is negative where the hole is better screened. Satellites, multiplets and vibrations are left out.", "method": "Plane-wave PAW DFT in VASP 6.6.1, in r²SCAN, HSE06, RPBE and PBEsol, all on that one structure, with a cutoff of 450 eV, real-space projectors, Gaussian smearing of 0.05 eV and a cube 14 Å wide, with the Coulomb kernel cut off. The PAW files are Mo_sv and F. Each energy is the difference of two self-consistent total energies, with and without the hole (ΔSCF). The hole is spherical and has no spin, and the rest of the core is frozen. The runs have no spin. The electron leaves the molecule. With a hole the bands' fillings are held, with few or no empty bands, so VASP's warnings of too few bands and of their order are expected. The energy is minimised until a step gains under 3 meV, or for at most 40 steps (twice, if those still gain over 30), in PBEsol from the ground state's orbitals, and then in each other functional from the last one's. That aims at the state which grows out of the ground state, though where the hole pulls an empty level down, electrons can drift into it. Charges are Bader's, from critic2, and count the hole's own. They're only a rough guide to a shift, since a hole makes its atom's basin swell, and the border between two atoms of one element moves easily.", "scale": "", "known_errors": "Our lab check was on free molecules. r²SCAN missed 90 measured shifts between two gases or two atoms of one by 0.14 eV on average, or 7% of their mean size (HSE06 by 0.16 eV, RPBE by 0.21 eV and PBEsol by 0.17 eV), and by 0.8 at most, and had the right sign in 86 of the 86 of 0.2 eV or more. That met our own marks. It didn't cover all of this molecule's elements. A transition metal's own line in a compound is less sure: r²SCAN missed 6 measured shifts of Ti, Cr, Fe and Co between gases by 0.45 eV on average, or 18% (HSE06 by 0.30 eV). The scale of Mo is set in a metallic crystal, and carries over to other materials less well. On such scales r²SCAN's binding energies of gases were off from measurements by -0.1 to +0.1 eV for Sn, -1.2 to -0.3 eV for Ti, -1.1 to -0.3 eV for Cr, +0.3 to +0.4 eV for Fe and +0.2 to +0.9 eV for Co (at most 0.3%), and no other element was tested. A distance between such a line and another element's has that error too, and shifts between like compounds should be surer. On the molecules by which we chose the PAW files, r²SCAN's shifts differed on average from those of all-electron PySCF, whose whole core relaxes, by 0.17 eV for Mo (3%; 4 molecules; 0.04 eV in the final-state part alone) and 0.03 eV for F (3%; 8 molecules; 0.01 eV in the final-state part alone). A line also depends on its structure: bonds 0.02 Å shorter moved one molecule's Hf 4f by 0.22 eV.", "second_code": "PySCF repeated the shifts on the same structures, also with a spherical hole that has no spin, but always in the line's own shell, and with the whole core relaxed. Its r²SCAN has all electrons, scalar relativity (X2C), and Dyall's triple-zeta basis, with its core functions on the hole's atom. That missed 84 of our check's measured shifts by 0.14 eV on average, or 7%, where VASP's r²SCAN missed them by 0.13.", "lines": [{"line": "Mo 3d5/2", "atom": "Mo1", "which_is": "Mo bonded to 6 F", "atoms_like_it_with_itself": 1, "bond_lengths_ang": {"F": [1.83, 1.83, 1.83, 1.83, 1.83, 1.83]}, "doubt": "The functionals differ by over 1 eV, which is far more than usual.", "binding_energy_eV": {"HSE06": 244.83, "RPBE": 242.92, "PBEsol": 242.91}, "shifts": [{"from": "free Mo(CO)6's Mo bonded to 6 C", "eV": {"HSE06": 9.98, "RPBE": 8.21, "PBEsol": 8.12}, "initial-state_part_in_r²SCAN_eV": 7.49, "final-state_part_in_r²SCAN_eV": 1.33}], "that_shift_in_PySCF": {"eV": {"r²SCAN": 8.56}}, "in_r²SCAN": {"bader_charge_without_and_with_the_hole_e": [3.21, 2.96]}}, {"line": "F 1s", "atom": "F2", "which_is": "F bonded to Mo", "atoms_like_it_with_itself": 6, "bond_lengths_ang": {"Mo": [1.83]}, "binding_energy_eV": {"r²SCAN": 693.14, "HSE06": 693.21, "RPBE": 692.88, "PBEsol": 693.1}, "shifts": [{"from": "free HF's F bonded to H", "eV": {"r²SCAN": -1.17, "HSE06": -1.1, "RPBE": -1.43, "PBEsol": -1.21}, "initial-state_part_in_r²SCAN_eV": 1.64, "final-state_part_in_r²SCAN_eV": -2.81}], "that_shift_in_PySCF": {"eV": {"r²SCAN": -1.16}}, "in_r²SCAN": {"bader_charge_without_and_with_the_hole_e": [-0.54, 0.07]}}], "agreement_of_the_functionals": {"shifts_whose_sign_they_agree_on": 2, "shifts_whose_sign_they_disagree_on": 0, "their_mean_span": "1.09 eV, or 22% of the shifts' mean size"}, "structure": {"about": "In Å. The atoms with lines are numbered.", "atoms": ["Mo1 0.00 0.00 0.00", "F2 1.74 0.26 0.49", "F -0.48 -0.10 1.76", "F 0.48 0.10 -1.76", "F 0.28 -1.81 -0.03", "F -1.74 -0.26 -0.49", "F -0.28 1.81 0.02"]}, "run_times": ["a molecule's ground state and core hole in PySCF, in r²SCAN, 2 runs (7 atoms): 78 to 141 s each on 16 vCPUs (AMD EPYC, Intel Xeon)."]}